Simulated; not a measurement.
{"formula": "LiSr3As2H", "space_group": "Pnma", "property": "spin–orbit splittings at the band edges", "method": {"name": "r²SCAN with spin–orbit coupling", "program": "dft", "known_error": "In our tests on 11 semiconductors with no atom heavier than tellurium, r²SCAN's split-off energies were typically 5% under the measured ones (in Carrier and Wei, arXiv:cond-mat/0403409), while its gaps are usually too narrow, and its spin splittings have had only one test against measurement (Sakano et al., arXiv:1205.3005)."}, "notes": ["The bands, and so the gap, were made self-consistent with spin–orbit coupling, with no atom moved.", "The crystal has an inversion, which with time reversal keeps every level twofold, so no band's spins are split.", "Coordinates of k are in the reciprocal axes of the conventional cell.", "The remaining notes are on the crystal's structure and ground state.", "The gap in r²SCAN is typically 20 to 30% too narrow, by our tests."], "structure": {"cell": {"a": 12.055, "b": 4.473, "c": 12.619}, "sites": [["Li", "4c", 0.1349, 0.25, 0.1431], ["Sr", "4c", 0.0624, 0.25, 0.3787], ["Sr", "4c", 0.2055, 0.25, 0.702], ["Sr", "4c", 0.3687, 0.25, 0.4399], ["As", "4c", 0.3127, 0.25, 0.0153], ["As", "4c", 0.4751, 0.25, 0.6759], ["H", "4c", 0.2385, 0.25, 0.2763]], "relaxed_in": "r²SCAN", "starting_structure": "a calculated one from the Materials Project"}, "values": {"r²SCAN_gap_without_the_coupling_eV": 1.82, "r²SCAN_gap_with_the_coupling_eV": 1.8, "valence_top_at": "near k = (0.17, 0, 0.08)", "conduction_bottom_at": "zone-boundary point k = (0, 0.5, 0.5)", "valence_spin_splitting_meV": 0, "valence_spin_splitting_coefficient_α_eV_Å": 0, "conduction_spin_splitting_meV": 0, "conduction_spin_splitting_coefficient_α_eV_Å": 0}, "ground_state": {"method": "r²SCAN", "program": "dft", "energy_above_hull_meV_per_atom": 0, "magnetic_order": "none"}, "notes_on_the_results": {"notes": ["Without the coupling, neither edge is a threefold level that lies clear of the other bands, so no split-off energy is given."]}, "run_times": {"this_property": ["r²SCAN+SOC single point with band energies (28 atoms, 12 k-points, with a search for the band edges over many further k-points): 49 s on 16 vCPUs (AMD EPYC)."]}}